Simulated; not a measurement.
{"material": "amorphous Al₀.₉Hf₀.₁O₁.₅₅ on monolayer MoS₂", "family": "amorphous insulators on monolayer channels", "design": {"channel": "MoS2", "host": "Al", "guest": "Hf", "share": 0.1, "nitrogen": 0}, "what": "one periodic stack of amorphous Al₀.₉Hf₀.₁O₁.₅₅ and monolayer MoS₂, with two interfaces", "formula": "Al46Hf5Mo12H8O83S24", "method": "A stack is periodic, with one perfect trigonal prismatic sheet of 12 formula units between the two faces of a film of the insulator. The film was melted and quenched alone by the learned potential PET-MAD, with every mass set to 25 u, and four hydrogens on each face, which extra anions balance (two H₂O in an oxide). Restraints kept it within 21 Å, the anions apart, and each hydrogen on an anion near its face. That potential, with D3's dispersion, laid the sheet on the film and set the stack's height. Then r²SCAN+rVV10 relaxed its atoms for up to about eight steps at Γ, and r²SCAN at one other k-point lined up the sheet and the film's middle by the potentials at their atoms. The insulator's edges are medians over 6 cells of the glass alone, which PET-MAD quenched and r²SCAN relaxed. They are from PBE0 with 1/ε∞ of exact exchange, in one snapshot of PET-MAD's zero-point and 300 K vibrations. The sheet is cut from the 2H crystal, as r²SCAN+rVV10 relaxes that. Its edges are the free sheet's in HSE06, each moved as spin–orbit coupling moves r²SCAN's. The code is our DFT code, but for the crystal, the spin–orbit shifts and the glass's ε∞, which are VASP's.", "check_against_measurements": {"summary": "This method failed its check, against 20 barriers for holes by photoemission on MoS₂ and WS₂ of one or more layers. A change of insulator was 1.31 eV off (root mean square), where 0.5 was allowed and predicting no change gives 1.28. The values were 1.0 eV off, and the worst, one each of TiO₂ and ZnO, 2.5 eV. Three changes of channel on silica were 0.95 eV off, against 0.57. Six conduction edges by internal photoemission were from 0.4 eV too low to 1.4 eV too high. These figures are from before hydrogen was tethered to the anions in the melt. The channel's gap, which the barrier for electrons subtracts, is unchecked, as are the density, the permittivity and the bonds.", "properties": {}}, "caveats": ["The barriers rest on the dipoles of the film's faces, which the potential and the assumed amount of hydrogen set, and the standard errors leave that out. The potential feels no long-range field, and nothing keeps a film unpolarised. So a stack's barriers are for the film's middle, between faces whose own can differ by 2 eV. An insulator that is grown on a sheet may meet it quite differently, and its screening of the sheet's gap isn't included.", "A stack has a gap if r²SCAN gives it over 0.3 eV at its one k-point. The others are averaged in, and the mean is unsound if they are the majority.", "By our own rule, a cell is partly crystallised if its cations' strongest Bragg peak is over half a perfect crystal's. Glassy ones have 0.15 to 0.4 of it, and some lie between.", "The hybrid's gaps of these glasses can miss those of real films by about 2 eV either way. Silica's is 9.9 eV against a measured 8.9 (Afanas'ev and Stesmans, 2000).", "The quick quench leaves defects in some films, such as molecules of water, or silicon with under four anions."], "against_photoemission": "This very pair wasn't compared. In the check's Al₂O₃ on monolayer MoS₂, the insulator's conduction edge over the channel's valence edge is 0.31 eV above one group's measured value, and the barrier for holes is 0.61 eV below one group's measured value. In the check's Al₂O₃ on multilayer MoS₂, the barrier for holes is within 0.1 eV of the median of 2 series of measurements (whose values span 0.0 eV). This design may miss by another amount.", "this_stack": {"electron_barrier_ev": 2.221, "hole_barrier_ev": 2.798, "r2scan_gap_at_one_k_point_ev": 2.119}, "mean_of_all_stacks": {"electron_barrier_ev": 2.239, "hole_barrier_ev": 2.779, "percent_with_a_gap": 100.0}, "partly_crystallised": false, "strongest_bragg_peak_of_the_cations": 0.243, "closest_pair_across_without_hydrogen": {"atoms": "S–O", "angstrom": 2.94}, "hydrogens_on_no_anion": 0, "oxygens_with_two_or_more_hydrogens": 0, "quench_ps": 14.7, "structure_from_learned_potential": {"lattice_angstrom": [[11.0, 0.0, 0.0], [-5.5, 9.526, 0.0], [0.0, 0.0, 25.136]], "sites_fractional": [["Mo", 0.1688, 0.69, 0.0561], ["S", 0.8361, 0.3562, 0.9946], ["S", 0.8374, 0.3585, 0.1186], ["Mo", 0.3355, 0.0233, 0.0567], ["S", 0.0033, 0.6909, 0.9942], ["S", 0.0034, 0.6905, 0.1181], ["Mo", 0.1698, 0.1904, 0.0563], ["S", 0.8375, 0.8575, 0.9947], ["S", 0.8363, 0.8558, 0.1185], ["Mo", 0.3349, 0.5228, 0.0563], ["S", 0.0028, 0.1902, 0.9949], ["S", 0.0044, 0.1915, 0.1185], ["Mo", 0.5029, 0.8578, 0.0558], ["S", 0.1684, 0.5234, 0.9944], ["S", 0.1695, 0.5244, 0.1181], ["Mo", 0.5033, 0.3584, 0.057], ["S", 0.1697, 0.0236, 0.9946], ["S", 0.1694, 0.0241, 0.1183], ["Mo", 0.6703, 0.6899, 0.0561], ["S", 0.3365, 0.3572, 0.9944], ["S", 0.3355, 0.3572, 0.1183], ["Mo", 0.8375, 0.0236, 0.0571], ["S", 0.5025, 0.6897, 0.9945], ["S", 0.5022, 0.6917, 0.1168], ["Mo", 0.6708, 0.1913, 0.0573], ["S", 0.3358, 0.8571, 0.9944], ["S", 0.336, 0.8564, 0.1179], ["Mo", 0.8375, 0.5239, 0.0561], ["S", 0.5037, 0.1923, 0.9961], ["S", 0.5024, 0.1908, 0.119], ["Mo", 0.0035, 0.8566, 0.0564], ["S", 0.6705, 0.5234, 0.9944], ["S", 0.6716, 0.5245, 0.1179], ["Mo", 0.0027, 0.3571, 0.0566], ["S", 0.6722, 0.0259, 0.9959], ["S", 0.6693, 0.0229, 0.1186], ["O", 0.2614, 0.5152, 0.5952], ["O", 0.8322, 0.0252, 0.443], ["Hf", 0.7167, 0.1139, 0.4786], ["O", 0.5587, 0.728, 0.409], ["Al", 0.9236, 0.8576, 0.6715], ["Al", 0.4066, 0.1135, 0.4625], ["Al", 0.8947, 0.4215, 0.8171], ["O", 0.5575, 0.5516, 0.867], ["O", 0.0916, 0.2565, 0.4583], ["Al", 0.2769, 0.3147, 0.4398], ["Al", 0.8199, 0.1182, 0.7955], ["Al", 0.9257, 0.8912, 0.8045], ["O", 0.8753, 0.0147, 0.8318], ["O", 0.2897, 0.2362, 0.604], ["Al", 0.6521, 0.369, 0.7557], ["O", 0.0274, 0.5622, 0.573], ["Al", 0.7092, 0.6727, 0.5794], ["Al", 0.4358, 0.6394, 0.6234], ["O", 0.6149, 0.2981, 0.3697], ["O", 0.9037, 0.8786, 0.7383], ["Al", 0.6739, 0.677, 0.3771], ["Hf", 0.4375, 0.9316, 0.3505], ["O", 0.0426, 0.9898, 0.4515], ["Al", 0.4158, 0.3829, 0.5674], ["O", 0.9587, 0.7053, 0.6764], ["O", 0.7333, 0.4683, 0.4872], ["Al", 0.4166, 0.6173, 0.361], ["O", 0.6479, 0.5343, 0.4142], ["Al", 0.7304, 0.0148, 0.3311], ["Al", 0.4, 0.1277, 0.5805], ["O", 0.8058, 0.2035, 0.3164], ["Al", 0.4123, 0.8406, 0.5335], ["O", 0.1768, 0.3593, 0.6925], ["O", 0.8498, 0.2946, 0.428], ["O", 0.5821, 0.2172, 0.7148], ["O", 0.3345, 0.9539, 0.7532], ["O", 0.3586, 0.4523, 0.7816], ["O", 0.8407, 0.5159, 0.8553], ["Al", 0.6236, 0.161, 0.8411], ["Al", 0.9114, 0.951, 0.402], ["O", 0.657, 0.872, 0.8933], ["O", 0.0766, 0.6911, 0.7798], ["Al", 0.3918, 0.1001, 0.7114], ["O", 0.5878, 0.1993, 0.4683], ["O", 0.8374, 0.4461, 0.7514], ["O", 0.5322, 0.9447, 0.6973], ["O", 0.5909, 0.2902, 0.8176], ["O", 0.3895, 0.0529, 0.6446], ["O", 0.2373, 0.7999, 0.5132], ["O", 0.453, 0.8019, 0.6018], ["Al", 0.5094, 0.9755, 0.6271], ["O", 0.0688, 0.4507, 0.805], ["O", 0.3879, 0.0428, 0.3052], ["Al", 0.1028, 0.1543, 0.6024], ["O", 0.0406, 0.8264, 0.5839], ["Hf", 0.451, 0.8422, 0.7659], ["O", 0.7056, 0.7152, 0.5076], ["O", 0.1201, 0.5048, 0.481], ["O", 0.0171, 0.2648, 0.6078], ["O", 0.3263, 0.3916, 0.5092], ["O", 0.4308, 0.3333, 0.2914], ["O", 0.3018, 0.8067, 0.834], ["Hf", 0.1047, 0.9069, 0.514], ["O", 0.5625, 0.7407, 0.7895], ["O", 0.1016, 0.2164, 0.7769], ["Hf", 0.3968, 0.2, 0.3463], ["O", 0.5693, 0.9125, 0.4908], ["Al", 0.6113, 0.3674, 0.4358], ["O", 0.6345, 0.5209, 0.7654], ["O", 0.8418, 0.1679, 0.7304], ["Al", 0.1969, 0.8654, 0.7989], ["O", 0.4043, 0.6734, 0.5087], ["O", 0.5251, 0.5509, 0.2107], ["O", 0.8547, 0.9681, 0.34], ["O", 0.8137, 0.2446, 0.8382], ["O", 0.6983, 0.1156, 0.6334], ["O", 0.3209, 0.5062, 0.3022], ["O", 0.0529, 0.0547, 0.6619], ["Al", 0.7121, 0.5526, 0.8364], ["O", 0.5298, 0.3093, 0.566], ["Al", 0.7959, 0.6448, 0.4624], ["Al", 0.2007, 0.6277, 0.8166], ["O", 0.8449, 0.0997, 0.5338], ["O", 0.4795, 0.6272, 0.6874], ["Al", 0.9759, 0.3365, 0.2996], ["O", 0.7879, 0.803, 0.6256], ["Al", 0.9866, 0.5955, 0.7209], ["Al", 0.1892, 0.4245, 0.7592], ["Al", 0.14, 0.1855, 0.711], ["Al", 0.6315, 0.7364, 0.8524], ["O", 0.5682, 0.9095, 0.3033], ["Al", 0.1157, 0.4322, 0.641], ["Al", 0.3754, 0.4411, 0.8517], ["O", 0.3156, 0.4649, 0.4014], ["O", 0.4782, 0.0197, 0.5608], ["O", 0.0535, 0.5199, 0.6782], ["Al", 0.9644, 0.6543, 0.6089], ["Al", 0.2143, 0.1613, 0.8072], ["O", 0.1168, 0.9681, 0.8171], ["Al", 0.2086, 0.3541, 0.3397], ["O", 0.4175, 0.2728, 0.4366], ["Al", 0.4684, 0.5011, 0.2743], ["O", 0.7797, 0.2829, 0.5466], ["Al", 0.0351, 0.3691, 0.431], ["O", 0.3184, 0.714, 0.3609], ["O", 0.302, 0.0772, 0.5187], ["O", 0.2239, 0.2158, 0.3705], ["O", 0.7964, 0.7441, 0.8402], ["O", 0.9781, 0.7026, 0.4816], ["Al", 0.5139, 0.5854, 0.7487], ["Al", 0.5736, 0.7544, 0.4782], ["O", 0.8396, 0.7692, 0.4059], ["Al", 0.6817, 0.1226, 0.7036], ["Al", 0.8383, 0.1954, 0.5878], ["Al", 0.7308, 0.2353, 0.3733], ["Al", 0.081, 0.6318, 0.5098], ["O", 0.3554, 0.0102, 0.4069], ["Al", 0.2621, 0.5092, 0.5218], ["O", 0.2972, 0.2633, 0.8612], ["O", 0.0834, 0.2634, 0.2815], ["O", 0.0679, 0.3875, 0.3617], ["O", 0.9859, 0.4744, 0.2658], ["O", 0.2995, 0.5555, 0.8673], ["O", 0.286, 0.1678, 0.7376], ["O", 0.7813, 0.558, 0.5876], ["O", 0.6365, 0.053, 0.3888], ["Al", 0.7143, 0.3971, 0.5503], ["Al", 0.9747, 0.0898, 0.4906], ["O", 0.5388, 0.0547, 0.8941], ["O", 0.6217, 0.0284, 0.796], ["O", 0.572, 0.631, 0.3215], ["O", 0.0533, 0.0561, 0.5455], ["O", 0.2904, 0.6352, 0.7573], ["O", 0.5229, 0.5612, 0.5878], ["H", 0.1232, 0.274, 0.2466], ["H", 0.23, 0.6559, 0.3431], ["H", 0.9376, 0.4698, 0.2335], ["H", 0.5791, 0.6505, 0.2055], ["H", 0.8113, 0.9771, 0.8635], ["H", 0.5985, 0.9151, 0.8961], ["H", 0.285, 0.5684, 0.9044], ["H", 0.4794, 0.0701, 0.9176]]}, "structure_after_r2scan": {"lattice_angstrom": [[11.0, 0.0, 0.0], [-5.5, 9.526, 0.0], [0.0, 0.0, 25.136]], "sites_fractional": [["Mo", 0.1859, 0.722, 0.0571], ["S", 0.8525, 0.3876, 0.9944], ["S", 0.8529, 0.389, 0.119], ["Mo", 0.3525, 0.0553, 0.0569], ["S", 0.0201, 0.7222, 0.9943], ["S", 0.019, 0.7215, 0.1189], ["Mo", 0.1859, 0.2215, 0.0562], ["S", 0.8532, 0.8886, 0.9946], ["S", 0.8526, 0.8878, 0.1189], ["Mo", 0.3519, 0.5543, 0.0575], ["S", 0.0187, 0.2214, 0.9944], ["S", 0.02, 0.2218, 0.119], ["Mo", 0.5195, 0.8892, 0.0566], ["S", 0.1858, 0.5551, 0.9951], ["S", 0.1852, 0.5547, 0.1193], ["Mo", 0.5195, 0.3895, 0.0569], ["S", 0.1861, 0.0547, 0.9943], ["S", 0.1859, 0.0554, 0.1188], ["Mo", 0.6862, 0.7216, 0.0566], ["S", 0.3528, 0.3894, 0.9944], ["S", 0.3514, 0.3868, 0.1189], ["Mo", 0.8528, 0.0549, 0.057], ["S", 0.5172, 0.7198, 0.9953], ["S", 0.5196, 0.7231, 0.1184], ["Mo", 0.6863, 0.222, 0.0571], ["S", 0.3517, 0.8877, 0.995], ["S", 0.3528, 0.8889, 0.1191], ["Mo", 0.8532, 0.5552, 0.0562], ["S", 0.5198, 0.2236, 0.9954], ["S", 0.5193, 0.2225, 0.1191], ["Mo", 0.0195, 0.8884, 0.0567], ["S", 0.6866, 0.5553, 0.9942], ["S", 0.6877, 0.5554, 0.1184], ["Mo", 0.0189, 0.3879, 0.0568], ["S", 0.6875, 0.0562, 0.9952], ["S", 0.686, 0.0551, 0.1192], ["O", 0.2574, 0.5062, 0.5951], ["O", 0.8301, 0.0188, 0.4421], ["Hf", 0.713, 0.1053, 0.4783], ["O", 0.5541, 0.7194, 0.4089], ["Al", 0.9188, 0.8502, 0.6719], ["Al", 0.4036, 0.1046, 0.4619], ["Al", 0.888, 0.4113, 0.8173], ["O", 0.555, 0.5468, 0.8667], ["O", 0.0891, 0.2492, 0.4586], ["Al", 0.2737, 0.3058, 0.4395], ["Al", 0.8071, 0.1062, 0.7974], ["Al", 0.9244, 0.8874, 0.8048], ["O", 0.8724, 0.0093, 0.8323], ["O", 0.2861, 0.2278, 0.6036], ["Al", 0.6468, 0.3604, 0.7554], ["O", 0.0239, 0.5548, 0.5724], ["Al", 0.7059, 0.6648, 0.5795], ["Al", 0.4315, 0.6302, 0.6235], ["O", 0.6119, 0.2902, 0.3693], ["O", 0.9024, 0.8744, 0.7386], ["Al", 0.6697, 0.6689, 0.3768], ["Hf", 0.4323, 0.9231, 0.3492], ["O", 0.0393, 0.9818, 0.4507], ["Al", 0.4125, 0.3741, 0.5674], ["O", 0.9543, 0.6978, 0.6764], ["O", 0.7303, 0.4601, 0.4867], ["Al", 0.4123, 0.6089, 0.3606], ["O", 0.6443, 0.5257, 0.4137], ["Al", 0.7256, 0.0057, 0.3305], ["Al", 0.3981, 0.1192, 0.5798], ["O", 0.8019, 0.1944, 0.3159], ["Al", 0.4087, 0.8319, 0.533], ["O", 0.1722, 0.3513, 0.6929], ["O", 0.8462, 0.2861, 0.4275], ["O", 0.5787, 0.2108, 0.7131], ["O", 0.3304, 0.9456, 0.7525], ["O", 0.3554, 0.4447, 0.7822], ["O", 0.8331, 0.5061, 0.8551], ["Al", 0.6137, 0.1512, 0.8423], ["Al", 0.9079, 0.9431, 0.4011], ["O", 0.6554, 0.8666, 0.8939], ["O", 0.0728, 0.6841, 0.7795], ["Al", 0.3881, 0.0919, 0.7107], ["O", 0.5848, 0.1914, 0.4676], ["O", 0.8325, 0.4377, 0.7516], ["O", 0.5296, 0.9385, 0.6975], ["O", 0.5809, 0.2767, 0.8157], ["O", 0.3856, 0.0434, 0.6439], ["O", 0.2343, 0.7912, 0.5124], ["O", 0.4483, 0.7926, 0.6018], ["Al", 0.5056, 0.9663, 0.6266], ["O", 0.0627, 0.4421, 0.8052], ["O", 0.386, 0.0372, 0.3044], ["Al", 0.0995, 0.1457, 0.602], ["O", 0.0386, 0.8183, 0.5832], ["Hf", 0.4459, 0.8334, 0.7658], ["O", 0.7015, 0.7061, 0.5075], ["O", 0.1169, 0.4966, 0.4807], ["O", 0.0137, 0.2561, 0.6075], ["O", 0.3236, 0.3833, 0.509], ["O", 0.4274, 0.3274, 0.2911], ["O", 0.2978, 0.799, 0.8335], ["Hf", 0.1018, 0.8988, 0.5133], ["O", 0.5584, 0.7331, 0.7896], ["O", 0.1013, 0.2101, 0.777], ["Hf", 0.3947, 0.1933, 0.3458], ["O", 0.5665, 0.9036, 0.4905], ["Al", 0.608, 0.3592, 0.4355], ["O", 0.6313, 0.514, 0.7655], ["O", 0.8321, 0.1575, 0.7325], ["Al", 0.1935, 0.8584, 0.7986], ["O", 0.4009, 0.6644, 0.5089], ["O", 0.5213, 0.5519, 0.2104], ["O", 0.8494, 0.958, 0.3391], ["O", 0.8039, 0.2349, 0.8394], ["O", 0.6953, 0.1067, 0.6324], ["O", 0.3163, 0.4984, 0.3019], ["O", 0.0493, 0.0471, 0.6617], ["Al", 0.7097, 0.5492, 0.8361], ["O", 0.5269, 0.3012, 0.5654], ["Al", 0.7919, 0.6363, 0.4618], ["Al", 0.1946, 0.6196, 0.8165], ["O", 0.8418, 0.0912, 0.5332], ["O", 0.4739, 0.6185, 0.6878], ["Al", 0.9728, 0.3267, 0.2996], ["O", 0.7838, 0.795, 0.6257], ["Al", 0.9818, 0.5871, 0.7209], ["Al", 0.1855, 0.416, 0.7599], ["Al", 0.1369, 0.1775, 0.7111], ["Al", 0.629, 0.7316, 0.8525], ["O", 0.5637, 0.9016, 0.3024], ["Al", 0.1118, 0.4238, 0.6411], ["Al", 0.3721, 0.4346, 0.8525], ["O", 0.3137, 0.456, 0.4009], ["O", 0.4761, 0.011, 0.56], ["O", 0.0477, 0.5111, 0.6779], ["Al", 0.9616, 0.6471, 0.6087], ["Al", 0.2144, 0.156, 0.8072], ["O", 0.1149, 0.9622, 0.8171], ["Al", 0.2067, 0.3451, 0.3392], ["O", 0.4142, 0.2641, 0.4362], ["Al", 0.4639, 0.4951, 0.2737], ["O", 0.7754, 0.274, 0.5461], ["Al", 0.0314, 0.3602, 0.4309], ["O", 0.314, 0.7055, 0.3599], ["O", 0.2995, 0.0689, 0.5183], ["O", 0.2199, 0.206, 0.3705], ["O", 0.7942, 0.7397, 0.8398], ["O", 0.9742, 0.6942, 0.4809], ["Al", 0.5094, 0.5775, 0.7491], ["Al", 0.5695, 0.7452, 0.4781], ["O", 0.8349, 0.7614, 0.406], ["Al", 0.6782, 0.1167, 0.702], ["Al", 0.8356, 0.1875, 0.5869], ["Al", 0.7268, 0.2263, 0.3728], ["Al", 0.0774, 0.6238, 0.5093], ["O", 0.3531, 0.0018, 0.4063], ["Al", 0.2583, 0.5003, 0.5216], ["O", 0.2953, 0.2567, 0.8618], ["O", 0.0798, 0.2534, 0.2818], ["O", 0.065, 0.3765, 0.3617], ["O", 0.9863, 0.4692, 0.2682], ["O", 0.2936, 0.5467, 0.8674], ["O", 0.2833, 0.1602, 0.737], ["O", 0.7778, 0.5498, 0.5875], ["O", 0.632, 0.0438, 0.388], ["Al", 0.7117, 0.3895, 0.5498], ["Al", 0.9718, 0.0813, 0.49], ["O", 0.527, 0.0552, 0.8971], ["O", 0.6113, 0.0133, 0.8001], ["O", 0.5678, 0.623, 0.3214], ["O", 0.0493, 0.0469, 0.5451], ["O", 0.2849, 0.6253, 0.7576], ["O", 0.5195, 0.5525, 0.588], ["H", 0.1107, 0.2469, 0.2468], ["H", 0.2253, 0.6466, 0.3421], ["H", 0.9313, 0.471, 0.2391], ["H", 0.5678, 0.6521, 0.2066], ["H", 0.8123, 0.9727, 0.8648], ["H", 0.5945, 0.9063, 0.8981], ["H", 0.2785, 0.5601, 0.9044], ["H", 0.4638, 0.0741, 0.9169]]}, "definitions": "The barrier for holes is the channel's valence edge less the insulator's, and that for electrons is the insulator's conduction edge less the channel's. By our own rule, the glass's valence edge passes over one filled level for every 20 anions, which in oxides usually puts it 0.2 to 0.7 eV under the highest, and with nitrogen can put it further. Its conduction edge passes over up to as many empty levels that are spread over fewer than ten atoms.", "run_times": ["r²SCAN and HSE06 on the channel in our DFT code, 2 runs (3 to 12 atoms): 8 to 30 s each on 16 vCPUs (AMD EPYC, Intel Xeon).", "melt, quench and vibrations of the glass with PET-MAD, 6 runs (120 atoms): 1,011 to 3,952 s each on 4 vCPUs (AMD EPYC, Intel Xeon).", "r²SCAN relaxation of the glass in our DFT code, 6 runs (120 atoms): 106 to 282 s each on 16 vCPUs (AMD EPYC, Intel Xeon).", "levels of the glass in our DFT code, once with HSE06 and twice with dielectric-dependent PBE0, 6 runs (120 atoms): 231 to 403 s each on 16 vCPUs (AMD EPYC, Intel Xeon).", "melt and quench of the film with PET-MAD, 16 runs (142 atoms): 1,057 to 2,315 s each on 4 vCPUs (AMD EPYC, Intel Xeon).", "relaxation of the sheet on the film with PET-MAD and D3, 16 runs (178 atoms): 327 to 498 s each on 4 vCPUs (Intel Xeon).", "r²SCAN+rVV10 relaxation of the stack in our DFT code, 16 runs (178 atoms): 44 to 148 s each on 16 vCPUs (AMD EPYC, Intel Xeon)."]}